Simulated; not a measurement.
{"formula": "Ba2CdReO6", "space_group": "Fm-3m", "property": "a calculation that gave no result", "of": {"calculation": "magnetocrystalline anisotropy", "settings": {"functional": "r2SCAN", "self-consistent": true}}, "method": {"name": "magnetocrystalline anisotropy, for the crystal as relaxed in r²SCAN", "program": "dft"}, "notes": ["The remaining notes are on the crystal's structure and ground state.", "The magnetic orders were compared without spin–orbit coupling, which is strong on Re, and can change which is lowest.", "r²SCAN can choose the wrong magnetic order, or give one to a crystal that really has none."], "caution": "The crystal's structure or ground state is in some doubt; see the notes after the results.", "structure": {"cell": {"a": 8.34}, "sites": [["Ba", "8c", 0.25, 0.25, 0.25], ["Cd", "4a", 0, 0, 0], ["Re", "4b", 0.5, 0.5, 0.5], ["O", "24e", 0.2703, 0, 0]], "relaxed_in": "r²SCAN", "starting_structure": "a calculated one from the Materials Project"}, "ground_state": {"method": "r²SCAN", "program": "dft", "energy_above_hull_meV_per_atom": 0, "magnetic_order": "ferromagnetic"}, "notes_on_the_results": {"notes": ["No orbital moments are given, since with spin–orbit coupling it is left with under 0.1 eV of gap. The finest k-mesh has 125 points, with a smearing of 0.05 eV. By its cubic symmetry the crystal has no anisotropy of second order.", "The remaining notes are on the crystal's structure and ground state.", "A distortion to a lower symmetry strains the crystal by up to 0.4% and shifts atoms by up to 0.02 Å, which is averaged out in the structure that is given.", "Without a U, the gap in r²SCAN of a compound with moments on an open d shell can be several times too narrow."]}, "run_times": {"this_calculation": ["r²SCAN single point with force-theorem magnetic anisotropy, stopped by an error (10 atoms, 5×5×5 k-mesh, spin-polarised): 14 s on 16 vCPUs (AMD EPYC).", "r²SCAN single point (10 atoms, 5×5×5 k-mesh, spin-polarised): 17 s on 4 vCPUs (AMD EPYC).", "pymatgen, Ewald sums of magnetic dipoles: 2 s on 4 vCPUs (AMD EPYC).", "r²SCAN+SOC single point (10 atoms, 5×5×5 k-mesh): 1.7 min on 4 vCPUs (AMD EPYC).", "Together these used 12 vCPU-minutes."]}}